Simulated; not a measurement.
{"formula": "TiV3Pd12", "space_group": "P4/mmm", "property": "orbital make-up of the electronic states", "method": {"name": "r²SCAN, with Löwdin's projections of the states", "program": "our DFT code", "known_error": "In our tests on 61 crystals, our DFT code and VASP agreed within 0.05 eV on a centre and 1 point on a share nine times in ten, but another choice of orbitals often changes a share by 10 to 60% of itself, and typically moves a centre by 0.1 eV, or by 0.3 for an early metal's d and 0.7 for a metal's p."}, "notes": ["Our DFT code projects the states on free atoms' orbitals, made orthogonal by Löwdin's method, and our own script averages over energy, so counts and shares are approximate.", "A shell's centre is the mean energy of the middle 80% of its filled states, over all its element's atoms, and its marks are the means around their 10% and 90% points. Its count includes its share of the bonds, so a formally empty shell has one too.", "Energies are from the Fermi level, and states are counted down to −12 eV, or −17 for Ti 3d and V 3d. A shell may have gaps between its marks, so its centre is a mean and needn't be a level. Weight in a distant band can pull a mark far out, and the centre too.", "Densities of states are of both spins, and are converged to about 5%, except beside narrow peaks and in dips. Those at the Fermi level are averaged over about 0.1 eV, so beside a steep edge they take in its tail.", "The rest of the states lies in shells that aren't named, such as most elements' outer s, or in no orbital, as between the atoms. Most metals' empty p shells aren't projected on, so their neighbours' counts and shares take in part of that weight.", "The remaining notes are on the crystal's structure and ground state.", "r²SCAN can give a metal moments that are too large, or that the real one lacks, and can choose the wrong order."], "values": {"filled_shells": {"Ti 3d": {"electrons_per_atom": 2.6, "centre_eV": -2.73, "lower_mark_eV": -5.1, "upper_mark_eV": -0.6}, "V 3d": {"electrons_per_atom": 3.6, "centre_eV": -1.93, "lower_mark_eV": -4.7, "upper_mark_eV": -0.2}, "Pd 4d": {"electrons_per_atom": 9.3, "centre_eV": -3.17, "lower_mark_eV": -5.0, "upper_mark_eV": -1.1}}, "states_at_the_fermi_level_per_eV_per_atom": 0.49, "mean_states_per_eV_per_atom_in_ranges_from_the_fermi_level": {"−1.5 to 0 eV": 1.0, "−0.3 to 0 eV": 0.86, "0 to 0.3 eV": 0.56, "0 to 1.5 eV": 0.82}, "shares_at_the_fermi_level_percent": {"V 3d": 45, "Pd 4d": 34, "Ti 3d": 6, "the rest": 15}, "states_at_the_fermi_level_per_eV_per_atom_of_its_element": {"Ti 3d": 0.44, "V 3d": 1.17, "Pd 4d": 0.22}}, "structure": {"cell": {"a": 3.888, "c": 15.529}, "sites": [["Ti", "1a", 0, 0, 0], ["V", "1b", 0, 0, 0.5], ["V", "2g", 0, 0, 0.2536], ["Pd", "1c", 0.5, 0.5, 0], ["Pd", "1d", 0.5, 0.5, 0.5], ["Pd", "2h", 0.5, 0.5, 0.2496], ["Pd", "4i", 0, 0.5, 0.1243], ["Pd", "4i", 0, 0.5, 0.3748]], "relaxed_in": "r²SCAN", "starting_structure": "a calculated one from the Alexandria database"}, "ground_state": {"method": "r²SCAN", "program": "our DFT code", "energy_above_hull_meV_per_atom": 0, "magnetic_order": "antiferromagnetic"}, "notes_on_the_results": {"notes": ["Within 1.5 eV of the Fermi level the density of states, per eV and atom and averaged over about 0.1 eV, is highest (1.17) at +1.25 eV. Within 1.5 eV of the Fermi level it is lowest (0.46) at +0.05 eV."]}, "run_times": {"this_property": ["Our DFT code, r²SCAN single point with density of states (32 atoms, 7×7×7 k-mesh, 12×12×12 k-mesh for the density of states, spin-polarised): 5.1 min on 16 vCPUs (AMD EPYC)."]}}